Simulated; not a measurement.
{"formula": "Zr5Cu4Zn", "space_group": "P4/mmm", "property": "optical response and colour of a metal", "method": {"name": "r²SCAN", "program": "dft", "known_error": "In our tests on 21 metals, its reflectance near 633 nm missed the measured one by 4 percentage points in the median, but by 19 to 28 in copper, TiN and AuAl₂, and in an earlier test by 38 in VN."}, "notes": ["The spectrum is that of independent particles, without local fields or spin–orbit coupling. The free electrons' damping isn't calculated, but taken as 0.1 eV. The transitions between bands are smeared by 0.1 eV, and their lifetimes, which would smooth peaks and dips, are left out.", "A reflectance is a flat surface's at normal incidence, and the colour is that of its mirror reflection in daylight. They and ε are means over polarisations. The film is free-standing and has that mean ε, and the sunlight is AM1.5G. The sphere is far smaller than the wavelength, and a value for a range is a mean over photon energy.", "r²SCAN puts the filled d bands of Cu too high, so any transitions from them begin too low, in a true metal by some tenths of an eV. These are the figures of the magnetic order that is given, and can change much with that order. The plasma energy and colour can be far off if the moments are false.", "The lowest plasmon is taken as the first energy at which ε₁ rises through zero with an ε₂ under 2, or under 5 if that zero is sharp. The strongest peak of energy loss can lie far higher. Over 8 eV ε₁ often grazes zero, so the plasmon can be many eV wide, and another zero could have counted. Its energy hasn't been tested against measurement.", "The remaining notes are on the crystal's structure and ground state.", "r²SCAN can give a metal moments that are too large, or that the real one lacks, and can choose the wrong order."], "caution": "The crystal's structure or ground state is in some doubt; see the notes after the results.", "structure": {"cell": {"a": 3.265, "c": 16.454}, "sites": [["Zr", "1a", 0, 0, 0], ["Zr", "2g", 0, 0, 0.1983], ["Zr", "2g", 0, 0, 0.3961], ["Cu", "2h", 0.5, 0.5, 0.0975], ["Cu", "2h", 0.5, 0.5, 0.2999], ["Zn", "1d", 0.5, 0.5, 0.5]], "relaxed_in": "r²SCAN", "starting_structure": "a calculated one from the Alexandria database"}, "values": {"unscreened_plasma_energy_of_free_electrons_eV": 3.43, "least_unscreened_plasma_energy_over_polarisations_eV": 2.78, "polarisation_of_plasmon_and_onset": "across c", "lowest_plasmon_eV": 14.05, "interband_onset_eV": null, "reflectance_percent": {"450 nm": 43, "550 nm": 51, "633 nm": 54, "650 nm": 54}, "permittivity_at_633_nm": {"ε1": -2.2, "ε2": 17}, "interband_ε2": {"0.5 eV": 67, "0.75 eV": 52, "1 eV": 39, "1.25 eV": 24, "1.5 eV": 20, "2 eV": 17, "3 eV": 11, "5 eV": 9.2}, "plasmonic_quality_−ε1/ε2_at_633_nm": 0.13, "colour_CIELAB": {"L*": 77, "a*": 0, "b*": 8, "C*": 8}, "sunlight_absorbed_by_an_opaque_piece_percent": 43, "daylight_through_a_10_nm_film_percent": 29, "width_of_hyperbolic_range_eV": 0.0, "absorption_of_a_small_sphere_in_water_um2_per_um3": {"400 to 700 nm": 19, "700 to 1350 nm": 6.0}, "mean_interband_ε2_from_800_to_2500_nm": 39}, "ground_state": {"method": "r²SCAN", "program": "dft", "energy_above_hull_meV_per_atom": 44, "magnetic_order": "ferromagnetic", "kind_of_order_is_decided_in_this_method": false}, "notes_on_the_results": {"notes": ["The free electrons' plasma energy is 3.43 eV (3.7 across c and 2.8 along c). The plasmon is given for light polarised across c, where the crystal conducts best. That polarisation's ε₁ first rises through zero at 2.70 eV, but with an ε₂ of 11 that is too damped to count as a plasmon. The lowest zero that is sharp, or has little loss, is the plasmon at 14.05 eV.", "For light polarised across c, the ε₂ of the transitions between bands is already over 1 at 0.3 eV, the lowest energy that is looked at, so no onset is given. A clear window, in which it stays under 1 just above the plasmon, is looked for only where the plasmon lies under 5 eV.", "At 633 nm, depending on the polarisation, it reflects 52% across c and 57% along c, a contrast of 5 points.", "The absorption of a small sphere of it in water has no strong, clear peak between 0.5 and 5 eV, but rises to 48 μm² per μm³ by 5 eV. The sphere's plasmon needs ε₁ near −3.5 and a small ε₂.", "The remaining notes are on the crystal's structure and ground state.", "The magnetic order is undecided, since the lowest states are too close to rank with confidence."]}, "run_times": {"this_property": ["r²SCAN single point with independent-particle optics (10 atoms, 484 k-points, 242-point k-mesh for the optics, 153 bands, k·p interpolation between the k-points, spin-polarised): 3.9 min on 4 vCPUs (AMD EPYC)."]}}